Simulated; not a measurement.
{"fragment": "AlH(CH3)", "formula": "AlCH4", "covered_by": "F*, 21 in the cell, or 15.0 a nm²", "face": "Al₃Ti(110)", "about": "Part of a network of reactions for the thermal atomic layer deposition of Al3Ti on itself. The slab was cut from the crystal at rev-vdW-DF2's lattice (a = 3.833, c = 8.610 Å), and is 8.1 Å thick, with its lowest 57% of atoms held and Al outermost. In rev-vdW-DF2 it had the lowest surface energy of 23 endings of 9 low-index faces that aren't polar, each in its smallest cell, at chemical potentials midway between those of the film's equilibria with its two neighbouring solids. In rev-vdW-DF2's tests of this slab with Cl, CO and an adatom, a finer k-mesh than the energies' moved an energy of adsorption by up to 0.03 eV (1.9%), a wider cell (where the site was the same) by 0.007 eV (0.5%), and more held layers by 0.07 eV (4.5%), where the percentages are of those energies' mean size.", "method": "Plane-wave PAW DFT in our DFT code. rev-vdW-DF2 made the structures and vibrations, from starts that learned potentials proposed, and r²SCAN+rVV10, optB88-vdW and RPBE are single points on those structures. optB88-vdW is close kin to rev-vdW-DF2, so their agreement shows little. RPBE has no dispersion, so it binds large fragments too weakly, to the slab and to each other. A star marks what is adsorbed. Energies are electronic, with no zero-point energy unless they say so. PET-MAD ran with D3 dispersion. The slab is Al66Ti18, with its lowest 48 atoms held, in a cell of 1.40 nm² by 27.5 Å, with a dipole correction. Its k-mesh is 2×2 shifted for structures and 3×3 shifted for energies, which are extrapolated from a Gaussian smearing of 0.2 eV. Each energy had a search for lower electronic states. rev-vdW-DF2's also tested for a magnet, and the other methods have spin only where it found one. In a bond or a structure the slab's atoms are marked (s) and the layer's (l), and z is from the slab's highest atom under the layer alone. Atoms count as bonded within 1.22 times the sum of their covalent radii plus 0.1 Å, and hollows of different stacking aren't told apart. Wavenumbers are with the slab held still, so by the reduced mass the stretch of a bond to one of its atoms is too low, by up to about half where that atom is much the lighter. The layer is held still too, so the stretch of a heavy atom's bond to one of its light atoms can be several times too low. The layer's copies are spectators, and whatever the equation names is added to them. Every structure has that same count, which stay whole on the slab but are arranged anew, and its energy is taken against the layer alone, as its own search arranged it, which needn't be the lowest way. What is added can squeeze the spectators into the rest of a small cell, which can cost more than on a wide face at this coverage. Only a metal atom that is added, bare or in a complex, may bond to spectators, and not if one of its ligands is their like. Any other bond to one counts as another species, and so as another step. Whether such a layer would form, or last at a process's temperature, isn't tested here.", "the_layer_alone_in_rev-vdW-DF2": {"copies_by_their_bonds": {"F to 2 Al": 16, "F to 1 Al and 1 Ti": 4, "F to 2 Al and 1 Ti": 1}, "it_rebuilds_the_face": "It moves atoms of the slab by up to about 1.3 Å."}, "known_errors": ["Against 9 binding energies of H, O and small molecules on Ru, Rh and Ir, derived from measurements, the mean absolute error was 0.33 eV (29% of the mean size) in rev-vdW-DF2, 0.49 (43%) in r²SCAN+rVV10, 0.33 (29%) in optB88-vdW and 0.29 (25%) in RPBE. In rev-vdW-DF2, all of them were too strong. RPBE's error is mostly that of NH₃ and two alkanes, which it binds too weakly or not at all. In rev-vdW-DF2, 7 differences between them of over 0.2 eV (0.61 on average) were 25% off, and 100% had the right sign. So rev-vdW-DF2 missed our pass mark (0.2 eV and 25%, with differences under 50% off and 85% right in sign). Trends between faces are barely tested. No measured case had a halogen, a precursor or a large ligand, or was on Mo or a compound.", "In all 26 whole reactions that were checked against tabulated enthalpies (of metal halides, carbonyls and RuO₄), all four methods put the way from the gaseous precursor to the film too far uphill, by a mean 1.6 to 1.9 eV a molecule (47% to 57% of the mean size). Their spread doesn't show this error, and how it's shared among the steps is unknown.", "That check is of clean faces. Among spectators only two values were checked, water's binding among O on Ru and CO's barrier to burning among O on Rh (with 0.44 of a layer, against the measured 0.5), and the mean absolute error was 0.18 eV (20% of the mean size) in rev-vdW-DF2, 0.33 (37%) in r²SCAN+rVV10, 0.18 (21%) in optB88-vdW and 0.27 (30%) in RPBE. These are too few for a pass.", "A lower arrangement may exist. A fragment that is no step's reactant has seldom had such a start.", "Of 161 random states and tops on covered faces, a search twice as long from another seed found one lower by over 0.1 eV for 29 (18%), by 1.12 eV at most, and only a higher one for 25. It found one for 1 of the 2 that had none.", "In 14 random cases with no spin in the narrower cells, VASP's r²SCAN+rVV10 gave the saddles' heights over their two ends within 0.008 eV of this program's on average (1.0% of their mean size), and 0.04 eV at worst."], "search": "The learned potential PET-MAD relaxed 124 starts, and then 96 changes to the lowest. Some were set aside, as one of the slab's atoms left its site (29 starts); it broke up (6 starts); a spectator rose out of contact with the slab (1 start). Another learned potential relaxed the lowest again. DFT relaxed 5 of the proposed structures.", "reaction": "Al(solid) + CH4(g) → AlH(CH3)*", "its_energy_eV": {"covered": {"rev-vdW-DF2": -0.24, "r²SCAN+rVV10": -0.21, "optB88-vdW": -0.47, "RPBE": 0.0, "range": "0.47 eV, 204% of their mean size (0.26 eV without RPBE)", "signs": "too near zero to tell"}, "clean": {"rev-vdW-DF2": -0.17, "r²SCAN+rVV10": -0.22, "optB88-vdW": -0.26, "RPBE": 0.16}}, "rise_from_the_clean_face_eV": {"rev-vdW-DF2": -0.07, "r²SCAN+rVV10": 0.01, "optB88-vdW": -0.21, "RPBE": -0.16, "range": "0.22 eV, 196% of their mean size (0.22 eV without RPBE)", "signs": "too near zero to tell"}, "in_rev-vdW-DF2": {"bonded": "no bond to the slab; Al to a spectator's F (×2)", "bonded_on_the_clean_face": "Al to 3 Al and 1 Ti; H to 1 Al", "bonds_to_the_slab_Å": "none, and the nearest contact is 3.46 Å", "own_bonds_Å": {"Al1–C2": 1.95, "C2–H3": 1.1, "C2–H4": 1.1, "C2–H5": 1.1, "Al1–H6": 1.58}, "bader_charge_e": 0.93, "bader_charges_e": {"Al1": 2.37, "C2": -0.73, "H3": 0.0, "H4": 0.0, "H5": 0.0, "H6": -0.71}, "work_function_eV": {"the_layer_alone": 4.83, "with_it": 4.77}, "wavenumbers_cm-1": "34 94 107 171 306 323 537 562 653 687 720 1201 1403 1408 1926 2933 3005 3006", "to_the_nearest_spectators_Å": ["Al1–F(l) 1.84", "Al1–F(l) 1.84", "H3–F(l) 2.99"], "structure_Å": "Al1 0.00 0.00 2.81; C2 1.31 1.30 3.41; H3 2.06 1.52 2.63; H4 0.85 2.26 3.69; H5 1.86 0.94 4.29; H6 -0.85 -1.01 3.67; F(l) -1.19 0.83 1.68; F(l) 0.80 -0.98 1.49; F(l) 3.20 3.22 0.46"}, "notes": ["AlH(CH3)* is bound differently on the clean face (Al to 3 Al and 1 Ti; H to 1 Al), so the two faces' values are of unlike states."], "notes_on_the_results": {"doubts": ["AlH(CH3)*, with the layer, moves an atom of the slab by about 1.68 Å, so it doesn't simply lie on the face as that was cut."]}, "run_times": ["a search for a fragment's layers with the learned potential PET-MAD (114 atoms): 4,804 s on 16 vCPUs (AMD EPYC).", "anneals by molecular dynamics, and relaxations with a learned potential, and not DFT (105 atoms): 137 s on one shared H100.", "relaxations with a learned potential, and not DFT, 2 runs (105 to 111 atoms): 1 to 3 s each on one shared H100.", "rev-vdW-DF2 relaxation of a slab in our DFT code, 10 runs (105 to 111 atoms): 86 to 515 s each on 16 vCPUs (AMD EPYC, Intel Xeon).", "rev-vdW-DF2 single point on a slab in our DFT code, with a search for lower electronic states, 4 runs (105 to 111 atoms): 20 to 450 s each on 16 vCPUs (AMD EPYC, Intel Xeon).", "a search for a fragment's poses with the learned potential PET-MAD (90 atoms): 169 s on 16 vCPUs (AMD EPYC).", "a search for a fragment's poses among spectators with the learned potential PET-MAD (111 atoms): 1,123 s on 16 vCPUs (AMD EPYC).", "r²SCAN+rVV10 single point on a slab in our DFT code, with a search for lower electronic states, 2 runs (105 to 111 atoms): 124 to 125 s each on 16 vCPUs (AMD EPYC).", "optB88-vdW single point on a slab in our DFT code, with a search for lower electronic states, 2 runs (105 to 111 atoms): 43 to 81 s each on 16 vCPUs (AMD EPYC, Intel Xeon).", "RPBE single point on a slab in our DFT code, with a search for lower electronic states, 2 runs (105 to 111 atoms): 46 to 115 s each on 16 vCPUs (AMD EPYC, Intel Xeon).", "rev-vdW-DF2 force constants of an adsorbate by finite differences in our DFT code (111 atoms): 486 s on 16 vCPUs (AMD EPYC)."]}